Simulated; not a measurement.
{"formula": "K3NaU3S8", "space_group": "R-3m", "property": "magnetic ground state among collinear orders", "method": {"name": "r²SCAN+rVV10", "program": "dft", "known_error": "On compounds of Ce, Yb and the actinides in our tests, it told rightly whether a magnet has a net moment or is an antiferromagnet in 29 of 41, and gave moments to 30 of 43 that have no magnetic order. Its competing phases and elements may have used any of our builds. Put on one zero, their energies agreed within 0.13 meV per atom in nine of ten, but about one magnetic run in fifty ended in another state."}, "notes": ["The moments are spins alone, and a site's is that within a sphere whose radius is about 0.4 of its atom's shortest bond.", "A label such as S1 counts that element's sites, in the structure's order.", "The values with spin–orbit coupling rest on a further run, with no atom moved and the spins started along c. All the others leave it out. A small change in an actinide's spin doesn't show that the coupling matters little.", "A partly filled 5f shell has several states in r²SCAN, and a calculation can end in one that is up to 0.1 eV per atom above the lowest, with another gap and another ranking of the magnetic orders.", "The moments on uranium are the spins alone, without the orbital moment, which opposes the spin and is usually as large or larger. The real moments on uranium, and their order, may be quite different, or they may vanish.", "r²SCAN puts the filled 5f levels of uranium too high and the empty ones too low, so the real gap may be much wider than r²SCAN's."], "caution": "Some of these results are doubtful; see the notes after them.", "values": {"magnetic_order": "ferromagnetic", "kind_of_order_is_decided_in_this_method": false, "net_moment_μB_per_formula_unit": 6.0, "magnetisation_T": 0.17, "site_moments_μB": {"U": 1.91, "S1": -0.04, "S2": -0.07}, "with_spin_orbit": {"sizes_of_spin_moments_μB": {"U": 1.78}, "net_spin_moment_μB_per_formula_unit": 5.67}, "without_it_on_the_same_k_points": {"sizes_of_spin_moments_μB": {"U": 1.91}, "net_spin_moment_μB_per_formula_unit": 6.0}}, "structure": {"cell": {"a": 8.104, "c": 21.638}, "sites": [["K", "9d", 0.5, 0, 0.5], ["Na", "3a", 0, 0, 0], ["U", "9e", 0.5, 0, 0], ["S", "6c", 0, 0, 0.2642], ["S", "18h", 0.1562, 0.8438, 0.6001]], "relaxed_in": "r²SCAN+rVV10", "starting_structure": "a calculated one from the Alexandria database"}, "ground_state": {"method": "r²SCAN+rVV10", "program": "dft", "energy_above_hull_meV_per_atom": 39}, "notes_on_the_results": {"notes": ["By their coarse meshes of k-points, the list's energies can be several meV off.", "The magnetic order is undecided, since the lowest states are too close to rank with confidence. One of them has opposed spins and no net moment, and the values are for another.", "This is the lowest state found from eight collinear starts. The list's distances and energies, per U, are from rougher runs with fewer k-points, on the structure relaxed from parallel spins. With the full k-points, and relaxed only where that promised a gain, the best other state lies within 0.1 meV per U of it. The list leaves out further states, from +42 up."]}}